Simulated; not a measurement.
{"formula": "Rb2LaGaO4", "space_group": "I-4", "property": "spin–orbit splittings at the band edges", "method": {"name": "r²SCAN with spin–orbit coupling", "program": "dft", "known_error": "In our tests on 11 semiconductors with no atom heavier than tellurium, r²SCAN's split-off energies were typically 5% under the measured ones (in Carrier and Wei, arXiv:cond-mat/0403409), while its gaps are usually too narrow, and its spin splittings have had only one test against measurement (Sakano et al., arXiv:1205.3005)."}, "notes": ["The bands, and so the gap, were made self-consistent with spin–orbit coupling, with no atom moved.", "Coordinates of k are in the reciprocal axes of the conventional cell.", "The remaining notes are on the crystal's structure and ground state.", "The gap in r²SCAN is typically 20 to 30% too narrow, by our tests."], "values": {"r²SCAN_gap_without_the_coupling_eV": 3.57, "r²SCAN_gap_with_the_coupling_eV": 3.54, "valence_top_at": "near k = (0.04, 0.54, 0)", "conduction_bottom_at": "Γ", "valence_spin_splitting_meV": 52, "conduction_spin_splitting_meV": 0, "conduction_spin_splitting_coefficient_α_eV_Å": "under 0.05"}, "structure": {"cell": {"a": 6.173, "c": 8.362}, "sites": [["Rb", "2a", 0, 0, 0], ["Rb", "2c", 0, 0.5, 0.25], ["La", "2b", 0, 0, 0.5], ["Ga", "2d", 0, 0.5, 0.75], ["O", "8g", 0.1435, 0.2843, 0.6356]], "relaxed_in": "r²SCAN", "starting_structure": "a calculated one from the Alexandria database"}, "ground_state": {"method": "r²SCAN", "program": "dft", "energy_above_hull_meV_per_atom": 83, "magnetic_order": "none"}, "notes_on_the_results": {"notes": ["Without the coupling, neither edge is a threefold level that lies clear of the other bands, so no split-off energy is given.", "Spins at the valence edge: the band's two branches lie 52 meV apart. The edge is a valley away from the k-points at which time reversal makes them meet, so it has no linear coefficient. Of such points the band comes nearest to the edge at the zone-boundary point k = (0.5, 0, 0.5), 42 meV lower, near which its branches part by 2αk, with α of 0.20 eV Å roughly along [1 0 −3] and next to nothing across it.", "Spins at the conduction edge: the band's two branches lie within 1 meV of each other. Near Γ they have no splitting that is linear in k, or one with a coefficient under 0.05 eV Å."]}, "run_times": {"this_property": ["r²SCAN+SOC single point with band energies (8 atoms, 4×4×4 k-mesh, with a search for the band edges over many further k-points): 16 s on 16 vCPUs (Intel Xeon)."]}}